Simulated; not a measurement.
{"formula": "ZnRh2Se4", "space_group": "Fd-3m", "property": "point defect", "of": {"defect": "Rh vacancy"}, "method": {"name": "r²SCAN supercell at one k-point, searched from several starting structures in PBEsol, corrected for its size, and set against HSE06's band edges", "program": "VASP 6.6.1, with our DFT code for the band edges and the permittivity, and pydefect 0.10.1 for the correction"}, "structure": {"origin_choice": 2, "cell": {"a": 10.454}, "sites": [["Zn", "8a", 0.125, 0.125, 0.125], ["Rh", "16d", 0.5, 0.5, 0.5], ["Se", "32e", 0.2623, 0.2623, 0.2623]], "relaxed_in": "r²SCAN", "starting_structure": "a calculated one, made by putting other elements into a structure from the Materials Project or the Crystallography Open Database and relaxing it with the learned potential PET-OMat"}, "values": {"host_band_gap_eV": 1.33, "stable_charges": null, "transition_levels": [{"charges": "0/-1", "above_valence_band_eV": null, "below_conduction_band_eV": null}, {"charges": "-1/-2", "above_valence_band_eV": 1.2, "below_conduction_band_eV": 0.14}], "formation_energy_with_fermi_level_at_valence_band_top_eV": {"0": null, "-1": 2.71, "-2": 3.9, "-3": 5.36}, "formation_energy_with_fermi_level_in_mid_gap_eV": 2.04, "growth_for_these_energies": {"favours_the_defect": "most", "chemical_potentials_from_elements_at_0_K_eV": {"Rh": -0.47}, "in_equilibrium_with": ["solid Rh₂Se₃ from the Materials Project", "solid RhSe₂ from the Materials Project"]}, "opposite_growth": {"chemical_potentials_from_elements_at_0_K_eV": {"Rh": -0.14}, "in_equilibrium_with": ["solid Rh₂Se₃ from the Materials Project", "solid Rh₃Se₄ (structure by analogy)"], "adds_to_formation_energy_eV": 0.32}, "unpaired_electrons": {"-1": 0, "-2": 1}}, "ground_state": {"method": "r²SCAN", "program": "our DFT code", "energy_above_hull_meV_per_atom": 5, "magnetic_order": "none"}, "notes_on_the_results": {"notes": ["Charges from +3 to −3 were calculated, in a supercell of 56 atoms whose images lie 10.5 Å apart. There, at one mean-value k-point, away from Γ, VASP relaxed 26 defect structures with PBEsol, and then, with r²SCAN, the best at each charge that the defect held. A relaxation stops, often at its first step in the second functional, once it is predicted to gain under 4 meV more in the first or 8 meV in the second, and that gain is counted. One that runs out of steps may have up to 50 meV left. The size correction (after Kumagai and Oba) uses a static permittivity of 15.4.", "Aligned by the mean electrostatic potential, HSE06's valence-band top lies 0.40 eV below r²SCAN's, and its conduction-band bottom 0.28 eV above r²SCAN's, whose gap is 0.65 eV with the supercell's settings. Unless it is said below, a deep level stays put while those edges move, so its depth changes by that edge's shift.", "The level (0/−1) isn't settled: at a charge of 0, no state was found that holds its hole, but with a calculated band mass of 6.4 free-electron masses that would be bound too tightly for a hydrogen-like model.", "At a charge of −2, with one unpaired electron, its 6 nearest Se (at first 2.49 Å away) move about 0.05 Å inwards. At a charge of −1, its 6 nearest Se (at first 2.49 Å away) move by under 0.05 Å on average. At a charge of +2, with one unpaired electron, one Se atom nearby moves 2.0 Å, into the empty site, and then has 5 Se at 2.61 to 3.12 Å.", "These energies put the crystal 5 meV per atom above its competing phases of other formulas, which is within the functional's error, so it is taken as level with them, which narrows the chemical potentials' range or fixes them.", "At a charge of +2 the defect can capture an electron from the conduction-band bottom, which frees 1.18 eV. Its luminescence isn't settled, since its level (+2/+1) turns on whether one of its orbitals moves with a band edge, which is in doubt, so these numbers are only for information. The atoms then rearrange, by 19.6 amu^½ Å in mass-weighted distance, and give 1.12 eV to phonons, so the emission peaks at 0.06 eV. Of that relaxation, 0.10 eV is the correction for the cell's size, mostly for the ions' polarisation beyond it. The motion and its forces are only those within the cell. An atom moves by 1.5 Å or more, so that distance is too long if a like site lies nearer. By the forces that set off that motion, the phonons' mean energy is 5 meV, and so the Huang–Rhys factor is 232. That makes the band 0.17 eV wide at half its height in the cold, and 0.57 eV at 300 K. The two states' parabolas cross 0.00 eV up, which is the classical barrier to capture without light. Any error in HSE06's gap passes into these energies. This capture is at the level (+2/+1), 0.16 eV above the valence-band top and 1.18 eV below the conduction-band bottom. That isn't among the levels above, since the state at a charge of +1 misses being stable by 0.14 eV where it comes nearest. In that state, its 6 nearest Se (at first 2.49 Å away) move by under 0.05 Å on average.", "At a charge of −1 or above, the vacancy's holes can bond the anions around it in many ways. So further starting structures brought those anions together, or moved one towards the empty site. The most promising new structures, if any, were also relaxed in r²SCAN, and count where it finds them clearly lower. A still lower one isn't ruled out. This method has missed carriers that trap themselves on low-spin Co in its oxides, so it may miss one on Rh here, and a level near a band edge may in truth be deeper. That near the conduction-band bottom, and at so high a charge, (−1/−2) may not lie in the gap at all, given the error of the correction for the cell's size. Not every starting structure settled in the search for a distortion that traps a hole at a charge of −3, so a lower state at a charge of −2 may have been missed.", "These further numbers aren't settled. By r²SCAN's own states, at +3, +2, +1, −1, −2 and −3, (+2/−1) lies 0.06 eV above the valence-band top. With a calculated band mass of 6.4 free-electron masses, a hydrogen-like model would bind the hole at a charge of 0 by roughly 0.36 eV, though it doesn't hold for so tight an orbit.", "The energy at a charge of +2 turns on whether one of its orbitals shifts with a band edge from r²SCAN to HSE06, so neither that nor its levels are settled. The closed shell at a charge of +1 came out unstable beside a stable open one, from whose structure it wasn't started. So a lower form or spin of it may have been missed, and its energy and levels aren't settled. With the Fermi level at the conduction-band bottom, Zn on Rh's site and a distant vacancy of Zn together cost 1.4 eV less, so there this vacancy may turn into such a pair. The closed shell at a charge of −3 didn't come out stable, but may be, since in r²SCAN the size correction and the valence-band top's move to HSE06's come to over two thirds of its level's height. Whether a charge more positive than 0 is stable isn't known, since that turns on an energy that this method can't give.", "These numbers aren't settled, and are only for information. The charges that came out stable are +2, 0, −1 and −2. With the Fermi level at the valence-band top, the formation energy came out at 3.21 eV at a charge of +3, 2.52 eV at +2, 2.67 eV at +1 and 2.55 eV or less at 0. A bound isn't a run's energy, but that of the next charge with a weakly bound carrier added.", "At a charge of −3, where it isn't stable, the last carriers may be the band's own, which only so small a cell holds near the defect. The size correction reaches 1.6 eV, so the energy at a charge of −3 is less sure. The level (−1/−2) lies inside r²SCAN's own conduction band, and would leave the gap if it moved with that edge to HSE06's. At a charge of +2 it has in effect become Se on Rh's site beside a vacancy of Se. No barrier to that change was calculated, so a plain vacancy may persist, with other levels. Only the nearest neighbours are listed, so longer bonds may be left out.", "The remaining notes are on the crystal's structure and ground state.", "At its size, the gap in r²SCAN is typically 20 to 40% too narrow, by our tests, and can be under half the real one."], "on_the_method": {"known_error": "This sort of defect wasn't checked systematically, but donors' levels deeper than 0.1 eV were 0.4 eV from measured ones on average, and anion vacancies' 0.6 eV; formation energies were 0.5 eV off for Schottky and Frenkel pairs, nearly all in halides, and a like calculation of neutral oxygen vacancies was 0.8 eV off."}}, "run_times": {"this_property": ["Our DFT code, r²SCAN single point (14 atoms, 3×3×3 k-mesh): 6 s on 4 vCPUs (AMD EPYC).", "Our DFT code, HSE06 single point with band energies (14 atoms, 4×4×4 k-mesh, bands at 3 k-points): 89 s on 16 vCPUs (AMD EPYC).", "Our DFT code, r²SCAN single point with band energies (14 atoms, 4×4×4 k-mesh, bands at 4 k-points): 9 s on 4 vCPUs (Intel Xeon).", "Our DFT code, r²SCAN DFPT Γ-point phonons, permittivity and Born charges with their ground state (14 atoms, 5×5×5 k-mesh, further k-points of its own for the field's response): 72 s on 16 vCPUs (AMD EPYC).", "pydefect, finite-size charge corrections, 32 runs: 2 to 3 s each on 4 vCPUs (AMD EPYC), summing to 77 s.", "Its runs, timed or not, include those on the perfect crystal, and any on an element, but not those behind its hull of competing phases."]}}